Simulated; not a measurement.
{"formula": "ScBe3As3", "space_group": "R-3", "property": "spin–orbit splittings at the band edges", "method": {"name": "r²SCAN with spin–orbit coupling", "program": "dft", "known_error": "In our tests on 11 semiconductors with no atom heavier than tellurium, r²SCAN's split-off energies were typically 5% under the measured ones (in Carrier and Wei, arXiv:cond-mat/0403409), while its gaps are usually too narrow, and its spin splittings have had only one test against measurement (Sakano et al., arXiv:1205.3005)."}, "notes": ["The bands, and so the gap, were made self-consistent with spin–orbit coupling, with no atom moved.", "The crystal has an inversion, which with time reversal keeps every level twofold, so no band's spins are split.", "Coordinates of k are in the reciprocal axes of the conventional cell."], "caution": "The crystal's structure or ground state is in some doubt; see the notes after the results.", "values": {"r²SCAN_gap_without_the_coupling_eV": 0.2, "r²SCAN_gap_with_the_coupling_eV": 0.09, "valence_top_at": "Γ", "conduction_bottom_at": "zone-boundary point k = (0.5, 0, 0.5)", "valence_split_off_energy_eV": 0.34, "valence_spin_splitting_meV": 0, "valence_spin_splitting_coefficient_α_eV_Å": 0, "conduction_spin_splitting_meV": 0, "conduction_spin_splitting_coefficient_α_eV_Å": 0}, "structure": {"cell": {"a": 6.52, "c": 18.899}, "sites": [["Sc", "6c", 0, 0, 0.1662], ["Be", "18f", -0.0005, 0.3295, 0.9571], ["As", "18f", 0.0016, 0.3319, 0.4133]], "relaxed_in": "r²SCAN", "starting_structure": "a calculated one from the Alexandria database"}, "ground_state": {"method": "r²SCAN", "program": "dft", "energy_above_hull_meV_per_atom": 0, "magnetic_order": "none"}, "notes_on_the_results": {"notes": ["Without the coupling, the valence edge at Γ has three levels within 16 meV. With it, the second pair of levels there lies 9.1 meV lower than the first, and the third 345 meV lower. That fits one threefold level which the crystal field has split, with a split-off energy of 340 meV, though the levels' orbitals weren't examined.", "Without the coupling, the conduction edge isn't a threefold level that lies clear of the other bands, so it gets no split-off energy.", "The remaining notes are on the crystal's structure and ground state.", "In r²SCAN, a gap as narrow as this crystal's is often half the real one, or less."]}, "run_times": {"this_property": ["r²SCAN+SOC single point with band energies (14 atoms, 4×4×4 k-mesh, with a search for the band edges over many further k-points): 8 s on 16 vCPUs (AMD EPYC)."]}}